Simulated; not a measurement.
{"property": "how strain changes a hop's barrier", "host": "diamond", "formula": "C", "defect": "an interstitial Au", "symbol": "Au_i", "method": "Plane-wave PAW DFT, in a supercell of 256 sites with one k-point away from Γ, Gaussian smearing of 0.01 eV and no symmetry, at 0 K and without vibrations, dispersion or spin–orbit coupling. The starts are the lowest form and the highest saddle of the lowest path for long-range travel that a search with elastic bands had found in r²SCAN, without strain and with an older build. r²SCAN relaxed the atoms to 0.005 eV/Å without strain, and to 0.01 at each strain of the series. The saddle, to twice those forces, came from a minimum-mode search that tested its curvature and order once but not its ends, and was mostly followed by relaxations across that mode and our own Newton steps along it. HSE06 and PBEsol each moved the atoms again, without strain. Each method has its own lattice and elastic constants, and its cutoff's middle is 450 eV in r²SCAN, 390 eV in HSE06 and 390 eV in PBEsol. Each relaxed cell was searched for lower electronic states. A strained one starts from the unstrained structure and magnetic order, so another form may come lower under strain. Dipoles come from the stress less the perfect supercell's, averaged over the defect's own symmetry. Charged formation energies have Kumagai and Oba's correction, with r²SCAN's static permittivity and its slope in the strain. Their dipoles take the band edge's own slope, in place of the program's estimated offset. A barrier is a plain difference of energies.", "known_error": "This kind missed its check against measurements. The main methods missed five measured migration volumes, all small, by 93% of their mean size on average. Only one was in a host with a gap, germanium, where r²SCAN has the right sign but over twice the size. No saddle's anisotropy was checked. A migration volume can depend on the supercell's size, mostly in oxides and Ge. In r²SCAN a larger supercell changed 13 of 77 migration volumes by over 10% and 0.5 Å³, with a median of 19% among those. Ten of them were among the 32 in oxides, and two among the five in Ge.", "definitions": "Strain and stress are positive in tension. The conventional cell's a lies along x and its b in the plane of x and y, and tensors are listed as xx, yy, zz, yz, xz and xy. The elastic dipole is minus the formation energy's slope in the strain, with the atoms' chemical potentials fixed. The relaxation volume is that energy's slope in the pressure, where 1 Å³ is 6.24 meV/GPa. It's the crystal's change of volume at a fixed number of sites. An atom's listed neighbours are only its nearest, and may leave out bonds that are over about a tenth longer. A charged defect's values depend on where its electrons go, and have the Fermi level tied to the valence band's top unless they name the conduction band. Where a strain splits either edge, dipoles and slopes take its mean. The barrier is the saddle's energy over the lowest form's, which needn't lie beside it, and leaves out the defect's formation. The migration dipole is the saddle's less the mean over the lowest form's orientations, and a positive migration volume means that pressure raises the barrier. Under biaxial strain the crystal is a film on the named plane with a free face, and under uniaxial stress a bar along the named direction with free sides, both by linear elasticity. Slopes are for the printed orientation under each equivalent plane or direction. The series takes at each sign the one that lowers the energy most, as if the defect could turn, and does so for the form and the saddle separately, so it gives the easiest copy of this hop, which needn't be enough for long-range travel. The barrier's slopes hold only while a strain splits the lowest form's orientations by less than kT.", "notes": ["In its lowest form the added Au has taken a site of C, and the lattice nearby has made room for the C that it ousted.", "This charge needn't be the stable one at a given Fermi level."], "host_crystal": {"space_group": "Fd-3m", "a_b_c_Å": {"r²SCAN": [3.56, 3.56, 3.56], "HSE06": [3.545, 3.545, 3.545], "PBEsol": [3.554, 3.554, 3.554]}, "volume_per_atom_Å3": {"r²SCAN": 5.64, "HSE06": 5.57, "PBEsol": 5.61}, "bulk_modulus_GPa": {"r²SCAN": 451, "HSE06": 471, "PBEsol": 451}, "elastic_constants_in_r²SCAN_GPa": {"C11": 1113, "C12": 120, "C44": 588}, "band_gap_eV": {"r²SCAN": 4.36, "HSE06": 5.33, "PBEsol": 4.03}, "gap_under_pressure_meV_per_GPa": {"r²SCAN": 5.1, "HSE06": 5.3, "PBEsol": 5.0}}, "lowest_form": {"charge": -1, "net_spin_μB": 0, "structure_in_r²SCAN": {"point_group_within_0.04_Å": "m", "in_words": "One Au has 5 C at 1.95 to 1.97 Å and 1 C at 2.20 Å, and lies 0.44 Å from a site of C, which in the perfect crystal has 4 neighbours at a mean 1.54 Å. One C has 3 C at 1.35 to 1.49 Å, and lies 0.49 Å from a site of C, which in the perfect crystal has 4 neighbours at a mean 1.54 Å. One C lies between the sites, with 3 C at 1.29 to 1.37 Å. A site of C, which in the perfect crystal has 4 neighbours at a mean 1.54 Å, is empty, with 1 Au at 1.10 Å and 3 C at 1.59 to 1.64 Å from its middle. In all, the count of empty sites is 1, and that of guests and atoms off their own sites 5. The host's other largest moves are C by 0.36 Å, C by 0.36 Å and C by 0.34 Å.", "nearest_atoms_Å": ["C 1.20 0.75 -0.15", "Au 0.56 -0.56 1.18", "C -0.75 -1.20 -0.15", "C -0.93 0.01 -0.70", "C -0.01 0.93 -0.70", "C -2.02 0.31 -1.47", "C -0.31 2.02 -1.47", "C -1.86 -1.82 0.58", "C 0.01 -1.86 -1.25", "C -0.97 0.97 1.56", "C -0.21 -1.83 2.43", "C 1.83 0.21 2.43", "C 1.84 -1.84 0.41", "C -1.14 1.14 -2.38"]}, "Bader_charges_and_volumes_in_r²SCAN": "Au +0.74 e and 11.3 Å³; C -0.15 e and 5.4 Å³; C -0.01 e and 5.0 Å³", "elastic_dipole_eV": {"r²SCAN": [73.9, 73.9, 73.5, -10.8, 10.8, -17.5], "HSE06": [74.4, 74.4, 74.6, -11.1, 11.1, -16.9], "PBEsol": [71.7, 71.7, 71.1, -10.8, 10.8, -16.0]}, "relaxation_volume_Å3": {"r²SCAN": 26.2, "HSE06": 25.3, "PBEsol": 25.4}, "relaxation_volume_with_the_Fermi_level_at_the_conduction_band_Å3": {"r²SCAN": 25.4, "HSE06": 24.5, "PBEsol": 24.6}}, "saddle": {"charge": -1, "net_spin_μB": 0, "structure_in_r²SCAN": {"point_group_within_0.04_Å": "1", "in_words": "One Au has 6 C at 1.96 to 2.14 Å, and lies 0.53 Å from a site of C, which in the perfect crystal has 4 neighbours at a mean 1.54 Å. One C lies between the sites, with 3 C at 1.36 to 1.59 Å. One C lies between the sites, with 3 C at 1.31 to 1.42 Å. A site of C, which in the perfect crystal has 4 neighbours at a mean 1.54 Å, is empty, with 1 Au at 1.04 Å and 3 C at 1.60 to 1.84 Å from its middle. In all, the count of empty sites is 1, and that of guests and atoms off their own sites 4. The host's other largest moves are C by 0.46 Å, C by 0.36 Å, C by 0.36 Å and C by 0.35 Å.", "nearest_atoms_Å": ["Au 0.70 -0.07 1.14", "C 0.60 0.18 -0.94", "C -0.74 -0.87 0.04", "C -0.75 0.14 -0.79", "C -1.75 -1.40 0.76", "C 0.04 -1.50 -0.96", "C 1.26 0.02 -2.22", "C 1.26 1.59 -0.61", "C -0.72 1.49 1.53", "C 2.25 0.80 -1.40", "C 0.02 -1.31 2.50", "C 2.08 -1.27 0.42", "C 2.06 0.74 2.38"]}, "Bader_charges_and_volumes_in_r²SCAN": "Au +0.68 e and 11.7 Å³; C -0.02 e and 4.7 Å³; C -0.12 e and 4.8 Å³", "elastic_dipole_eV": {"r²SCAN": [76.7, 82.5, 72.8, -40.2, -25.3, 23.9], "HSE06": [77.7, 81.8, 73.7, -40.4, -25.8, 24.0], "PBEsol": [74.9, 79.0, 70.3, -38.2, -24.2, 22.4]}, "relaxation_volume_Å3": {"r²SCAN": 27.5, "HSE06": 26.5, "PBEsol": 26.6}, "relaxation_volume_with_the_Fermi_level_at_the_conduction_band_Å3": {"r²SCAN": 26.7, "HSE06": 25.6, "PBEsol": 25.7}}, "hop": {"largest_moves_between_its_ends": "C by (0.2, -1.6, -1.9) Å", "barrier_eV": {"r²SCAN": 7.6, "HSE06": 7.67, "PBEsol": 7.1}, "migration_dipole_eV": {"r²SCAN": [3.0, 8.7, -0.9, -40.2, -25.3, 23.9], "HSE06": [3.3, 7.4, -0.7, -40.4, -25.8, 24.0], "PBEsol": [3.4, 7.5, -1.2, -38.2, -24.2, 22.4]}, "migration_volume_Å3": {"r²SCAN": 1.3, "HSE06": 1.1, "PBEsol": 1.2}, "slopes_of_the_barrier": {"meV_per_%_of_biaxial_strain": {"(0 0 1)": {"r²SCAN": -119, "HSE06": -108, "PBEsol": -113}, "(0 1 0)": {"r²SCAN": -2, "HSE06": -8, "PBEsol": -3}, "(1 0 0)": {"r²SCAN": -72, "HSE06": -59, "PBEsol": -54}}, "meV_per_%_of_strain_under_uniaxial_stress": {"[1 1 0]": {"r²SCAN": -300, "HSE06": -295, "PBEsol": -282}, "[1 -1 0]": {"r²SCAN": 183, "HSE06": 189, "PBEsol": 171}, "[1 0 -1]": {"r²SCAN": -257, "HSE06": -264, "PBEsol": -246}, "[0 1 1]": {"r²SCAN": 372, "HSE06": 379, "PBEsol": 359}, "[1 0 1]": {"r²SCAN": 256, "HSE06": 256, "PBEsol": 243}, "[0 1 -1]": {"r²SCAN": -442, "HSE06": -437, "PBEsol": -413}}}, "classical_rates_with_an_assumed_prefactor_of_1e13_per_s": {"at_400_°C": {"log10_of_hops_per_s": {"r²SCAN": -43.9, "HSE06": -44.4, "PBEsol": -40.1}, "factor_at_1_GPa_of_pressure": {"r²SCAN": 0.87, "HSE06": 0.89, "PBEsol": 0.88}, "range_of_the_methods_in_decades": 4.2}, "at_1000_°C": {"log10_of_hops_per_s": {"r²SCAN": -17.1, "HSE06": -17.3, "PBEsol": -15.1}, "factor_at_1_GPa_of_pressure": {"r²SCAN": 0.93, "HSE06": 0.94, "PBEsol": 0.94}, "range_of_the_methods_in_decades": 2.2}}}, "agreement_of_the_methods": "Each of the defect's volumes and slopes has 3 methods. Of the 13 that aren't close to zero, they agree on every sign, and their range is a median 6% of the largest size.", "series_in_r²SCAN": {"hydrostatic_pressure": {"volume_change_%": [-1.5, 0.0, 1.5], "pressure_GPa": [6.97, 0.0, -6.56], "lowest_form": {"mean_distance_from_Au_to_its_5_nearest_C_Å": [1.953, 1.961, 1.969]}, "saddle": {"mean_distance_from_Au_to_its_6_nearest_C_Å": [2.016, 2.026, 2.036]}, "barrier_eV": [7.652, 7.599, 7.544]}, "biaxial_strain_on_(0 0 1)_unless_another_is_named": {"strain_%": [-2.0, -1.0, 0.0, 1.0, 2.0], "stress_GPa": [-26.07, -12.54, 0.0, 11.62, 22.38], "volume_change_per_unit_strain": 1.78, "lowest_form": {"plane": ["(0 1 0)", "(0 1 0)", null, "(0 0 1)", "(0 0 1)"], "mean_distance_from_Au_to_its_5_nearest_C_Å": [1.942, 1.952, 1.961, 1.971, 1.981]}, "saddle": {"plane": ["(0 1 0)", "(0 1 0)", null, "(0 0 1)", "(0 0 1)"], "mean_distance_from_Au_to_its_6_nearest_C_Å": [2.004, 2.015, 2.026, 2.037, 2.049]}, "barrier_eV": [7.572, 7.594, 7.599, 7.476, 7.34]}, "uniaxial_stress_along_[1 1 0]_unless_another_is_named": {"strain_%": [-1.0, 0.0, 1.0], "stress_GPa": [-12.3, 0.0, 11.54], "volume_change_per_unit_strain": 0.88, "lowest_form": {"direction": ["[1 1 0]", null, "[1 -1 0]"], "mean_distance_from_Au_to_its_5_nearest_C_Å": [1.955, 1.961, 1.965]}, "saddle": {"direction": ["[0 1 1]", null, "[0 1 -1]"], "mean_distance_from_Au_to_its_6_nearest_C_Å": [2.019, 2.026, 2.032]}, "barrier_eV": [7.395, 7.599, 7.34]}}, "run_times": ["r²SCAN relaxation and search for lower states of the perfect supercell, in the DFT code (256 atoms): 114 s on 8 vCPUs (AMD EPYC).", "r²SCAN relaxation and search for lower states, in the DFT code (257 atoms): 665 s on 8 vCPUs (Intel Xeon).", "r²SCAN relaxations and searches for lower states under strain of the perfect supercell, in the DFT code, 7 runs (256 atoms): 117 to 241 s each on 8 vCPUs (AMD EPYC).", "r²SCAN relaxations and searches for lower states under strain, in the DFT code (257 atoms): 1,651 s on 8 vCPUs (AMD EPYC).", "r²SCAN saddle search and search for lower states, in the DFT code (257 atoms): 1,244 s on 8 vCPUs (Intel Xeon).", "r²SCAN saddle searches and searches for lower states under strain, in the DFT code (257 atoms): 1,531 s on 8 vCPUs (AMD EPYC).", "HSE06 relaxation and search for lower states of the perfect supercell, in the DFT code (256 atoms): 571 s on 8 vCPUs (AMD EPYC).", "HSE06 relaxation and search for lower states, in the DFT code (257 atoms): 24 s on one H100.", "HSE06 saddle search and search for lower states, in the DFT code (257 atoms): 37 s on one H100.", "PBEsol relaxation and search for lower states of the perfect supercell, in the DFT code (256 atoms): 39 s on 8 vCPUs (AMD EPYC).", "PBEsol relaxation and search for lower states, in the DFT code (257 atoms): 88 s on 8 vCPUs (AMD EPYC).", "PBEsol saddle search and search for lower states, in the DFT code (257 atoms): 256 s on 8 vCPUs (Intel Xeon)."]}